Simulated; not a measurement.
{"capacitor": "A film of polar (Pca2₁) Hf₀.₅Zr₀.₅O₂ (111), 6 cation planes thick, at the polar bulk's lattice, between Rh(111) electrodes, with 1/2 O removed and 1/2 N added for each outermost cation at the top face", "model": "It's a periodic stack at 0 K, which starts as one domain with abrupt, coherent interfaces, though the search may move their outermost anions. One slab of the electrode joins the film's top to the next image's bottom, which shorts the capacitor. The cell's area is 45.3 Å², each plane has 4 of the film's cations, and the electrodes are strained onto it. The alloy is one ordered arrangement, with the same composition in every layer, so its gap can differ from a random alloy's. Unless a change is named, the film starts stoichiometric, with each face ending in a whole plane of O, one for each outermost cation. Its polar axis is at about 55° to its normal. Polarisation is counted from the cubic fluorite's, with every O kept between its two planes of cations.", "method": "Plane-wave PAW DFT in VASP 6.6.1 at 520 eV, with 4 irreducible k-points, Gaussian smearing of 0.15 eV and no spin. For each face the learned potential PET-MAD proposed structures, from a basin-hopping search of the registry and the outermost atoms' places, at one orientation of the electrode. Where it found several low ones, they were ranked by three DFT steps each, in a film of 4 cation planes whose middle was held as in the bulk. The whole stack's atoms and its third cell vector were then relaxed in r²SCAN+rVV10, with PET-MAD proposing the steps. Every other method is a single point on that structure. A barrier is the distance from the Fermi level to the film's band edge, extrapolated to its outermost cations along the straight line of the electrostatic potential at its middle's atoms, whose slope is the field. In a polar (001) fluorite that line is fitted with a tail from each face, which falls to 31% a plane, so its field is the one that the middle would have without the faces' distortions. r²SCAN+rVV10's edges are those of a crystal that repeats the film's middle, on a Γ-centred mesh and without spin–orbit coupling. Each other method's edges are those, moved by its difference from r²SCAN+rVV10 in the bulk. r²SCAN+rVV10, PBEsol, LDA and RPBE, whose gaps are too small, are each self-consistent in the whole stack, as is TASK, whose gap is wider. The values with HSE06's edges keep r²SCAN+rVV10's potential and Fermi level in the stack. The polarisation is the Berry phase of the crystal that repeats the middle, and the displacement field adds the electrons' response to the film's field, by PBEsol's optical permittivity. A layer's offset is null where it lacks a fifth or more of the bulk's anions. A contact is a pair within 1.2 times the sum of its covalent radii, and isn't a bond where anions lie between two metals.", "known_errors": "These ideal interfaces miss our marks against measured ones, which are rough, oxidised and full of defects. Our 52 barriers with HSE06's edges are a mean of 0.6 eV (28%) off, counting three that we couldn't calculate as wholly wrong, and their changes between electrodes 0.47 eV (94%), with 71% of signs right. In GaN the Fermi level always came out too near the valence band, by up to 1.2 eV. In our own tests, HSE06 in the whole stack differed from its edges alone by a mean of 0.15 eV, and by up to 0.7 (25%). An electrode twice as thick moved two stacks' barriers by up to 0.07 eV (3%), and Quantum ESPRESSO matched VASP's PBEsol barriers to a mean of 0.01 eV (under 1%). The barriers' changes on switching also miss our mark. Eight are a mean of 0.7 eV (130%) from measured ones, which is worse than guessing no change. SrRuO₃'s screening length on BaTiO₃ is 2.1 and 3.4 times two measured ones. An electrode twice as thick moved two stacks' changes by 0.05 eV (14 and 10%). The four built-in voltages that we checked against measurements were a mean of 1.3 V (about 190%) off, and two had the wrong sign. These energies have no measured values to be checked against. Faces of nearly the same energy can have very different barriers, and the search can miss a lower one. Between HfO₂, Hf₀.₅Zr₀.₅O₂ and ZrO₂ on one electrode, beyond the usual shift between those films, 30% of the barriers differed by over 0.25 eV (14% of their mean), and the worst by 2.5 eV, which can reverse the change on switching. So such a difference may come from the face that was found, and not from the film or electrode.", "numerical_checks": {"polarised_upwards": "The relaxation took 5 DFT points, and left a largest force of 0.021 eV/Å. A single point with spin ended with no moment over 0.05 µB. A finer k-mesh moves PBEsol's barriers by up to 0.009 eV (0.2% of its gap), and the voltage across the film from -0.241 to -0.247 V (by 3%).", "polarised_downwards": "The relaxation took 5 DFT points, and left a largest force of 0.022 eV/Å. A single point with spin ended with no moment over 0.05 µB. A finer k-mesh moves PBEsol's barriers by up to 0.005 eV (0.1% of its gap), and the voltage across the film from -0.283 to -0.282 V (by 0%)."}, "the_film's_bulk": {"lattice": "stress-free", "atoms_in_its_cell": 12, "that_cell's_r²SCAN+rVV10_edges_A": [5.245, 5.035, 5.057], "angles_deg": [90.0, 90.0, 90.0], "gaps_eV": {"r²SCAN+rVV10": 4.59, "PBEsol": 4.03, "LDA": 3.97, "RPBE": 4.14, "TASK": 5.33, "HSE06": 5.75}, "the_polar_phase's_r²SCAN+rVV10_polarisation_across_the_film_uC_per_cm2": 31.9, "its_PBEsol_optical_permittivity": 5.31}, "the_electrodes": {"crystal": "fcc Rh", "face": "Rh(111)", "r²SCAN+rVV10_bulk_a_b_c_A": [3.795, 3.795, 3.795], "principal_strains_to_fit_the_film_percent": [3.2, 0.5], "atomic_planes": 5, "atoms_in_its_first_plane": {"Rh": 7}}, "on_switching": {"about": "Each polarity has its own lowest interfaces, so these include any change in their bonding or registry, which a real electrode may not follow. The effective screening length is ε₀ times the barrier's change over the displacement field's, and is negative where that bonding outweighs the imperfect screening.", "the_bottom_electrode": {"electron_barrier_with_the_polarisation_pointing_away_less_towards_it_eV": {"r²SCAN+rVV10": -0.19, "PBEsol": -0.16, "LDA": -0.16, "RPBE": -0.16, "TASK": -0.2, "the_methods_agree_in_sign": "yes", "PBEsol_on_a_finer_k-mesh": -0.16}, "r²SCAN+rVV10_effective_screening_length_A": -0.026}, "the_top_electrode": {"electron_barrier_with_the_polarisation_pointing_away_less_towards_it_eV": {"r²SCAN+rVV10": 0.15, "PBEsol": 0.12, "LDA": 0.12, "RPBE": 0.11, "TASK": 0.16, "the_methods_agree_in_sign": "yes", "PBEsol_on_a_finer_k-mesh": 0.12}, "r²SCAN+rVV10_effective_screening_length_A": 0.021}, "built-in_voltage_as_the_top's_electron_barrier_less_the_bottom's_interpolated_to_no_displacement_field_V": {"r²SCAN+rVV10": -0.29, "PBEsol": -0.26, "LDA": -0.25, "RPBE": -0.27, "TASK": -0.34, "the_methods_agree_in_sign": "yes"}, "mean_of_the_two_electron_barriers_upwards_less_downwards_eV": {"r²SCAN+rVV10": -0.17, "PBEsol": -0.14, "LDA": -0.14, "RPBE": -0.14, "TASK": -0.18, "the_methods_agree_in_sign": "yes"}, "energy_polarised_upwards_less_downwards_J_per_m2": {"r²SCAN+rVV10": -0.05, "PBEsol": -0.05, "LDA": -0.05, "RPBE": -0.04, "the_methods_agree_in_sign": "yes", "PBEsol_on_a_finer_k-mesh": -0.04}, "r²SCAN+rVV10_voltage_on_the_top_electrode_that_would_make_both_equally_stable_to_first_order_V": 0.08}, "what_the_change_does": {"about": "These are against the same capacitor with no change. The changed face was searched afresh, so they include any change in its reconstruction or registry, which can outweigh a small change's own effect. The O goes to O₂ and the N comes from N₂ at 0 K, with no zero-point energy or correction of the molecule's binding.", "without_the_change": "It stays polar, with 105% of the bulk's polarisation across its middle.", "polarised_upwards": {"outcome": "It stays polar, with 92% of the bulk's polarisation across its middle.", "shift_of_the_top's_electron_barrier_eV": {"r²SCAN+rVV10": -0.44, "PBEsol": -0.38, "LDA": -0.38, "RPBE": -0.39, "TASK": -0.5, "the_methods_agree_in_sign": "yes"}, "energy_of_the_change_eV_for_each_atom_replaced": {"r²SCAN+rVV10": 2.42, "PBEsol": 2.13, "LDA": 2.19, "RPBE": 2.43, "the_methods_agree_in_sign": "yes", "PBEsol_on_a_finer_k-mesh": 2.1}}, "polarised_downwards": {"outcome": "It stays polar, with 108% of the bulk's polarisation across its middle.", "shift_of_the_top's_electron_barrier_eV": {"r²SCAN+rVV10": -0.2, "PBEsol": -0.17, "LDA": -0.17, "RPBE": -0.19, "TASK": -0.23, "the_methods_agree_in_sign": "yes"}, "energy_of_the_change_eV_for_each_atom_replaced": {"r²SCAN+rVV10": 2.49, "PBEsol": 2.2, "LDA": 2.26, "RPBE": 2.49, "the_methods_agree_in_sign": "yes", "PBEsol_on_a_finer_k-mesh": 2.16}}}, "polarised_upwards": {"outcome": "It stays polar, with 92% of the bulk's polarisation across its middle.", "between_the_outermost_cation_planes_A": 14.77, "barriers_at_the_bottom_and_top_eV": {"HSE06's edges on r²SCAN+rVV10's line-up": {"for_electrons": [2.41, 2.14], "for_holes": [3.34, 3.61]}, "r²SCAN+rVV10": {"for_electrons": [1.99, 1.71], "for_holes": [2.6, 2.88]}, "PBEsol": {"for_electrons": [1.73, 1.49], "for_holes": [2.29, 2.53]}, "LDA": {"for_electrons": [1.69, 1.45], "for_holes": [2.29, 2.53]}, "RPBE": {"for_electrons": [1.79, 1.55], "for_holes": [2.34, 2.59]}, "TASK": {"for_electrons": [2.38, 2.06], "for_holes": [2.95, 3.26]}, "PBEsol_on_a_finer_k-mesh": {"for_electrons": [1.74, 1.5], "for_holes": [2.28, 2.53]}}, "upward_field_in_the_film_MV_per_cm": {"r²SCAN+rVV10": -1.9, "PBEsol": -1.6, "LDA": -1.6, "RPBE": -1.7, "TASK": -2.1}, "r²SCAN+rVV10_in_the_middle": {"upward_polarisation_of_its_structure_at_no_field_uC_per_cm2": 29.4, "upward_displacement_field_uC_per_cm2": 28.5, "strain_across_the_film_percent": 0.1}, "r²SCAN+rVV10_cation_planes_from_the_bottom": {"height_A": [0.0, 2.96, 5.92, 8.87, 11.82, 14.77], "cations'_offset_above_their_layer's_anions_A": [0.12, 0.16, 0.16, 0.16, 0.16, null], "that_offset_in_the_bulk_A": [0.17, 0.17, 0.17, 0.17, 0.17, 0.17], "states_at_the_Fermi_level_per_eV_and_cation": [0.049, 0.003, 0.00015, 0.0002, 0.0038, 0.081], "cations'_mean_Bader_charge_e": [2.59, 2.67, 2.67, 2.67, 2.67, 2.49]}, "r²SCAN+rVV10_interfaces": {"bottom": {"outermost_cations_to_the_electrode's_first_plane_A": 2.86, "that_plane's_buckling_A": 0.13, "outermost_non-metals'_heights_beyond_those_cations_A": {"O": [0.71, 0.72, 0.81, 0.96]}, "contacts_from_the_film_to_the_electrode": [{"pair": "O–Rh", "per_nm2": 11.0, "shortest_and_mean_A": [1.98, 2.19]}, {"pair": "Zr–Rh", "per_nm2": 15.5, "shortest_and_mean_A": [2.9, 3.38]}, {"pair": "Hf–Rh", "per_nm2": 15.5, "shortest_and_mean_A": [2.95, 3.39]}], "Bader_charge_of_the_electrode's_nearer_half_e_per_nm2": 0.86, "outermost_non-metals'_mean_Bader_charges_e": {"O": -1.23}, "search": "PET-MAD relaxed 192 structures, and DFT tried 3. In J/m² over the chosen one they had 0.00, 0.00, 0.14 in r²SCAN+rVV10, roughly, and 0.00, 0.00, 0.11 on PET-MAD."}, "top": {"outermost_cations_to_the_electrode's_first_plane_A": 2.54, "that_plane's_buckling_A": 0.14, "outermost_non-metals'_heights_beyond_those_cations_A": {"N": [1.19, 1.26], "O": [-0.09, 0.46]}, "contacts_from_the_film_to_the_electrode": [{"pair": "N–Rh", "per_nm2": 13.3, "shortest_and_mean_A": [2.03, 2.07]}, {"pair": "O–Rh", "per_nm2": 2.2, "shortest_and_mean_A": [2.12, 2.12]}, {"pair": "Zr–Rh", "per_nm2": 19.9, "shortest_and_mean_A": [2.65, 3.3]}, {"pair": "Hf–Rh", "per_nm2": 17.7, "shortest_and_mean_A": [2.75, 3.17]}], "Bader_charge_of_the_electrode's_nearer_half_e_per_nm2": -0.25, "outermost_non-metals'_mean_Bader_charges_e": {"N": -1.25, "O": -1.28}, "search": "PET-MAD relaxed 192 structures, and DFT tried 4. In J/m² over the chosen one they had 0.00, 0.14, 0.24, 0.18 in r²SCAN+rVV10, roughly, and 0.00, 0.10, 0.14, 0.20 on PET-MAD."}}, "r²SCAN+rVV10_structure": {"formula": "O46Hf12Zr12N2Rh35", "cell_A": [[-3.486, 6.227, 0.0], [-7.27, 0.0, 0.0], [1.166, -0.929, 28.857]], "only_these_atoms_are_printed": "those from 0.7 Å inside the outermost cations' planes to 3.7 Å outside", "atoms_x_y_z_A": "Rh -7.74 4.70 -2.92; Rh -5.67 2.95 -2.91; Rh -3.67 1.18 -2.90; Rh -8.34 2.02 -2.84; Rh -6.22 0.35 -2.82; Rh -3.13 3.86 -2.80; Rh -5.18 5.58 -2.79; O -7.79 4.47 -0.96; O -1.09 1.63 -0.81; O -5.64 1.12 -0.72; O -3.28 4.21 -0.71; O -5.46 5.35 -0.35; Hf -3.53 6.21 -0.11; Zr -5.20 3.21 -0.06; Zr -3.85 0.01 -0.03; Hf -8.94 3.26 0.20; O -3.51 2.03 0.55; O -5.03 5.49 14.11; Hf -6.71 4.31 14.65; O -8.62 3.52 14.68; Zr -3.26 4.36 14.76; Zr -1.01 1.32 14.79; Hf -4.85 1.41 14.88; O -6.57 0.11 15.23; N -5.08 3.48 15.96; N -2.92 1.53 16.03; Rh -3.46 3.13 17.27; Rh -6.18 2.29 17.29; Rh -8.16 4.09 17.29; Rh -10.12 5.90 17.31; Rh -5.52 4.92 17.32; Rh -4.04 0.42 17.32; Rh -1.45 1.37 17.41"}}, "polarised_downwards": {"outcome": "It stays polar, with 108% of the bulk's polarisation across its middle.", "between_the_outermost_cation_planes_A": 14.72, "barriers_at_the_bottom_and_top_eV": {"HSE06's edges on r²SCAN+rVV10's line-up": {"for_electrons": [2.6, 2.29], "for_holes": [3.15, 3.46]}, "r²SCAN+rVV10": {"for_electrons": [2.18, 1.86], "for_holes": [2.41, 2.73]}, "PBEsol": {"for_electrons": [1.9, 1.61], "for_holes": [2.13, 2.41]}, "LDA": {"for_electrons": [1.84, 1.57], "for_holes": [2.13, 2.4]}, "RPBE": {"for_electrons": [1.96, 1.66], "for_holes": [2.18, 2.47]}, "TASK": {"for_electrons": [2.58, 2.22], "for_holes": [2.74, 3.1]}, "PBEsol_on_a_finer_k-mesh": {"for_electrons": [1.9, 1.62], "for_holes": [2.12, 2.4]}}, "upward_field_in_the_film_MV_per_cm": {"r²SCAN+rVV10": -2.2, "PBEsol": -1.9, "LDA": -1.9, "RPBE": -2.0, "TASK": -2.4}, "r²SCAN+rVV10_in_the_middle": {"upward_polarisation_of_its_structure_at_no_field_uC_per_cm2": -34.5, "upward_displacement_field_uC_per_cm2": -35.6, "strain_across_the_film_percent": -0.1}, "r²SCAN+rVV10_cation_planes_from_the_bottom": {"height_A": [0.0, 2.93, 5.88, 8.83, 11.78, 14.72], "cations'_offset_above_their_layer's_anions_A": [-0.24, -0.18, -0.18, -0.18, -0.18, null], "that_offset_in_the_bulk_A": [-0.17, -0.17, -0.17, -0.17, -0.17, -0.17], "states_at_the_Fermi_level_per_eV_and_cation": [0.077, 0.0043, 0.00022, 0.00014, 0.0027, 0.064], "nearest_phase_of_each_layer": ["polar downwards, but distorted", "polar downwards", "polar downwards", "polar downwards", "polar downwards", null], "cations'_mean_Bader_charge_e": [2.54, 2.67, 2.67, 2.67, 2.67, 2.56]}, "r²SCAN+rVV10_interfaces": {"bottom": {"outermost_cations_to_the_electrode's_first_plane_A": 2.73, "that_plane's_buckling_A": 0.17, "outermost_non-metals'_heights_beyond_those_cations_A": {"O": [-0.28, 0.62, 0.72, 0.77]}, "contacts_from_the_film_to_the_electrode": [{"pair": "O–Rh", "per_nm2": 6.6, "shortest_and_mean_A": [2.01, 2.06]}, {"pair": "Zr–Rh", "per_nm2": 17.7, "shortest_and_mean_A": [2.85, 3.35]}, {"pair": "Hf–Rh", "per_nm2": 13.3, "shortest_and_mean_A": [2.88, 3.23]}], "Bader_charge_of_the_electrode's_nearer_half_e_per_nm2": -1.15, "outermost_non-metals'_mean_Bader_charges_e": {"O": -1.25}, "search": "PET-MAD relaxed 192 structures, and DFT tried 4. In J/m² over the chosen one they had 0.00, 0.06, 0.10, 0.11 in r²SCAN+rVV10, roughly, and 0.00, 0.01, 0.12, 0.16 on PET-MAD."}, "top": {"outermost_cations_to_the_electrode's_first_plane_A": 2.72, "that_plane's_buckling_A": 0.23, "outermost_non-metals'_heights_beyond_those_cations_A": {"N": [1.34, 1.46], "O": [0.56, 0.67]}, "contacts_from_the_film_to_the_electrode": [{"pair": "N–Rh", "per_nm2": 13.3, "shortest_and_mean_A": [1.99, 2.04]}, {"pair": "O–Rh", "per_nm2": 4.4, "shortest_and_mean_A": [2.17, 2.25]}, {"pair": "Hf–Rh", "per_nm2": 15.5, "shortest_and_mean_A": [2.75, 3.27]}, {"pair": "Zr–Rh", "per_nm2": 15.5, "shortest_and_mean_A": [2.9, 3.3]}], "Bader_charge_of_the_electrode's_nearer_half_e_per_nm2": 1.31, "outermost_non-metals'_mean_Bader_charges_e": {"N": -1.18, "O": -1.27}, "search": "PET-MAD relaxed 192 structures, and DFT tried 4. In J/m² over the chosen one they had 0.00, 0.17, 0.13, 0.14 in r²SCAN+rVV10, roughly, and 0.00, 0.08, 0.13, 0.13 on PET-MAD."}}, "r²SCAN+rVV10_structure": {"formula": "O46Hf12Zr12N2Rh35", "cell_A": [[-3.486, 6.227, 0.0], [-7.27, 0.0, 0.0], [1.463, 1.758, 28.866]], "only_these_atoms_are_printed": "those from 0.7 Å inside the outermost cations' planes to 3.7 Å outside", "atoms_x_y_z_A": "Rh -8.04 2.15 -2.79; Rh -5.98 0.38 -2.78; Rh -5.39 3.01 -2.77; Rh -2.78 3.91 -2.72; Rh -7.46 4.83 -2.72; Rh -3.35 1.29 -2.68; Rh -4.78 5.76 -2.62; O -5.62 2.86 -0.77; O -7.70 4.54 -0.72; O -4.14 6.14 -0.62; Zr -9.60 4.96 -0.07; Hf -5.78 4.88 -0.07; Zr -7.44 1.99 -0.01; Hf -3.94 1.98 0.15; O -2.05 2.72 0.28; O -5.65 0.75 0.58; O -7.31 4.27 14.19; Hf -1.74 3.02 14.65; Zr -5.51 3.06 14.67; Zr -3.37 0.01 14.71; O -5.16 0.94 14.73; Hf -7.16 0.07 14.86; O -5.09 5.07 15.28; O -7.26 2.04 15.39; N -9.62 4.60 16.07; N -2.88 1.70 16.18; Rh -3.45 3.27 17.31; Rh -5.50 4.97 17.41; Rh -8.10 4.24 17.41; Rh -6.19 2.35 17.44; Rh -4.01 0.62 17.47; Rh -1.44 1.43 17.53; Rh -10.14 5.92 17.54"}}, "run_times": ["r²SCAN+rVV10 relaxation of the film's bulk crystal in VASP (12 atoms): 830 s on 32 vCPUs (AMD EPYC).", "r²SCAN+rVV10, PBEsol, LDA, RPBE, TASK band edges of the film's bulk crystal in VASP (12 atoms): 117 s on 32 vCPUs (AMD EPYC).", "HSE06 band edges of the film's bulk crystal in VASP (12 atoms): 3,415 s on 32 vCPUs (AMD EPYC).", "r²SCAN+rVV10 Berry phases and PBEsol optical permittivity of the film's bulk crystal in VASP (12 atoms): 938 s on 32 vCPUs (AMD EPYC).", "r²SCAN+rVV10 relaxation of an electrode's bulk crystal in VASP (4 atoms): 387 s on 16 vCPUs (AMD EPYC).", "r²SCAN+rVV10 relaxation and single points of a molecule in VASP, 2 runs (2 atoms): 178 to 313 s each on 16 vCPUs (AMD EPYC).", "search for an interface's structure with the learned potential PET-MAD, 4 runs (71 atoms): 302 to 393 s each on 32 vCPUs (AMD EPYC, Intel Xeon).", "first relaxation of a capacitor with the learned potential PET-MAD, 17 runs (83 to 107 atoms): 12 to 28 s each on 8 vCPUs (AMD EPYC, Intel Xeon).", "r²SCAN+rVV10 relaxation of a capacitor in VASP, with steps from PET-MAD, 17 runs (83 to 107 atoms): 802 to 2,587 s each on 32 vCPUs (AMD EPYC, Intel Xeon).", "r²SCAN+rVV10 single point of a capacitor in VASP, with Bader charges by critic2, 3 runs (107 atoms): 720 to 887 s each on 32 vCPUs (AMD EPYC, Intel Xeon).", "PBEsol, LDA, RPBE single points of a capacitor in VASP, 3 runs (107 atoms): 984 to 1,217 s each on 32 vCPUs (AMD EPYC, Intel Xeon).", "PBEsol single point of a capacitor in VASP, 3 runs (107 atoms): 571 to 745 s each on 32 vCPUs (AMD EPYC, Intel Xeon).", "r²SCAN+rVV10 single point of a capacitor with spin in VASP, 3 runs (107 atoms): 2,276 to 2,887 s each on 32 vCPUs (AMD EPYC, Intel Xeon).", "TASK single point of a capacitor in VASP, 3 runs (107 atoms): 729 to 909 s each on 32 vCPUs (AMD EPYC, Intel Xeon).", "r²SCAN+rVV10 band edges and Berry phase of a crystal that repeats the film's middle in VASP, 3 runs (12 atoms): 74 to 97 s each on 32 vCPUs (AMD EPYC)."]}